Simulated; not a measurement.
{"material": "amorphous SiO₂/largely crystalline HfO₂ with an oxide layer of 75% Sc and 25% Mo", "family": "dipole layers between amorphous silica and largely crystalline hafnia", "design": {"dopant": "Sc", "codopant": "Mo", "share": 25}, "added_cations_1e14_per_cm2": {"Mo": 1.81, "Sc": 5.44}, "method": "Learned potentials made this structure. NEP89 quenched the two films, and PET-MAD relaxed them, and then, with every mass set to 25 u, melted the middle of the stack at 5000 K, held it at 3200 K for 4.5 ps, cooled it to 1400 K in 9 ps and then to 100 K, and relaxed it. r²SCAN at 500 eV (PAW, Γ point, dipole correction) then relaxed it for up to 12 steps, towards 0.12 eV/Å. Atoms tagged 0 stayed where the potentials put them, and those tagged 2 moved as one body. The undoped stacks' and crystalline oxides' values were calculated beforehand in the DFT code, with the same PAW files. A threshold shift is the vacuum step of a blank, which is the same stack with a layer of HfO₂, less this stack's.", "check_against_measurements": "This method missed its check: for six elements, differences between mean shifts were 0.32 V off, where 0.25 was allowed and predicting no change gives 0.44. That supports a large change's direction, and not its size. The other quantities are unchecked. No measured shift was compared for Mo. Measured with Sc alone, in other stacks: −0.05 V for a whole film of its oxide, with fixed charge taken out (Adachi et al., ECS Transactions 11(4), 157, 2007).", "limits": "There is no silicon channel, gate metal or fixed charge, and the layer was put at the interface by hand. The potentials have no explicit long-range electrostatics. PET-MAD's energies favour large dipoles more than r²SCAN's do, so it probably exaggerates differences between layers. The slab's free faces can set its gap. The melt's height is fixed by an assumed volume for each oxide, which the added thickness mostly repeats.", "note": "This is one small glass. Its step scatters from glass to glass by 0.6 to 1.2 V, depending on the layer, so only the mean of many is a prediction. A state's shares are as the DFT code divides it among the atoms, and another division would give other shares.", "zero_of_the_shifts": "The blank only adds HfO₂ to HfO₂, which should shift nothing, yet its vacuum step lies 0.26 ± 0.05 V from that of the stack with no layer, for an unknown cause. So the zero of these shifts is unsure by about that much, and those from the blank were mostly more negative than the measured ones. This layer's mean shift is negative from the blank and positive from the stack with no layer, so the calculation doesn't show which way it moves a threshold.", "threshold_shift_of_all_cells_V": {"mean": -0.052, "standard_error": 0.078, "cells": 125, "mean_from_the_stack_with_no_layer": 0.204}, "r2SCAN": {"vacuum_step_hafnia_less_silica_eV": -1.565, "slab_gap_eV": 1.553, "highest_filled_state_shares": {"Si": 0.0, "O": 0.95, "Hf": 0.05, "Mo": 0.0, "Sc": 0.0}, "lowest_empty_state_shares": {"Si": 0.01, "O": 0.36, "Hf": 0.03, "Mo": 0.59, "Sc": 0.01}, "threshold_shift_V": -0.74, "largest_force_left_eV_per_angstrom": 0.093, "dopants": {"Mo": {"effective_coordination_number": 5.16, "oxygen_bond_angstrom": 1.876, "share_of_its_oxygens_on_Si": 0.1, "share_of_its_oxygens_on_Hf": 0.7}, "Sc": {"effective_coordination_number": 4.62, "oxygen_bond_angstrom": 2.072, "share_of_its_oxygens_on_Si": 0.6, "share_of_its_oxygens_on_Hf": 0.52}}, "Si_O_Si_bridges": 40, "oxygens_on_one_Si": 16, "O_O_bonds": 0}, "structure_from_the_learned_potentials": {"cell_angstrom": [10.5, 10.5, 29.0], "elements": "Si O Si Si Si O O Si O O Si O O O O O Si O Si O O O O Si O Si Si O O O O Si O O O Si Si Si O O O Si Si Si Si O Si O O O O O O Si O O Si O O O O O O O O O Si O O Si O O Hf Hf O O O O Hf O Hf O O O O O O O Hf O O O O Hf Hf O O O Hf Hf O O Hf Hf O O O Hf O O O O O O O Hf Hf O Hf O O O O O O O O Hf O Hf O Hf Hf O O Hf O Hf O Hf O Hf Hf O Mo O O O O Sc O Sc O Sc O O Mo O O O O Sc O O O Sc Sc", "tags": "00010100000110000111010101100011010000111011011010101100001101001110101121222121112211121121222212212221221122112221221111221112121121122122111111111111111111111111111", "positions_angstrom": [[4.517, 4.554, 6.105], [3.075, 4.313, 6.798], [4.161, 9.939, 6.122], [6.722, 8.7, 12.093], [8.043, 7.101, 6.188], [4.144, 0.654, 10.204], [4.951, 3.144, 5.448], [3.866, 0.668, 8.603], [1.1, 3.578, 8.465], [8.564, 9.489, 8.554], [5.426, 1.963, 6.465], [9.546, 0.31, 10.837], [8.567, 3.35, 12.612], [9.339, 2.092, 8.193], [1.422, 2.11, 6.358], [8.844, 5.83, 5.591], [1.598, 0.598, 6.938], [3.788, 10.442, 20.201], [4.013, 1.173, 11.751], [7.328, 9.48, 10.828], [9.036, 8.365, 6.25], [7.418, 4.228, 16.614], [6.899, 2.22, 7.031], [8.895, 4.028, 15.961], [2.257, 0.732, 8.417], [5.378, 6.285, 11.127], [8.848, 9.519, 10.183], [7.51, 6.721, 7.685], [4.508, 1.939, 7.819], [8.569, 0.456, 6.296], [1.357, 6.691, 11.319], [10.382, 7.231, 11.729], [5.689, 4.797, 7.212], [2.25, 2.564, 14.315], [2.621, 10.382, 5.903], [6.006, 6.187, 7.984], [9.541, 4.578, 6.307], [8.461, 1.982, 6.812], [5.368, 7.885, 11.653], [5.874, 6.132, 9.59], [9.677, 8.126, 10.591], [9.264, 9.726, 7.086], [2.116, 3.251, 12.879], [2.656, 6.182, 12.165], [1.624, 3.633, 6.912], [3.371, 0.111, 12.828], [0.603, 8.287, 14.587], [5.227, 0.574, 5.65], [6.24, 5.49, 12.213], [0.638, 4.596, 6.047], [0.546, 3.206, 12.356], [5.017, 7.252, 7.263], [0.09, 8.092, 13.082], [6.402, 0.843, 13.431], [9.304, 4.631, 7.94], [4.519, 5.859, 5.114], [5.155, 7.275, 5.637], [0.322, 10.137, 7.131], [5.984, 9.702, 13.252], [5.559, 1.519, 12.224], [6.736, 7.377, 5.253], [7.442, 7.091, 15.284], [4.384, 8.617, 5.215], [4.37, 9.854, 7.762], [9.6, 5.772, 12.1], [9.706, 3.781, 10.327], [9.731, 4.129, 11.892], [8.979, 3.137, 5.79], [3.808, 5.909, 11.082], [10.008, 3.449, 8.825], [3.075, 2.506, 11.795], [2.387, 4.821, 12.982], [3.645, 2.87, 22.366], [8.896, 7.026, 19.59], [8.888, 1.46, 21.881], [3.647, 1.498, 23.84], [1.898, 3.988, 22.064], [3.595, 7.585, 20.181], [0.146, 2.874, 22.361], [10.388, 7.439, 18.014], [5.566, 1.027, 19.818], [2.162, 4.936, 19.092], [5.393, 1.46, 21.88], [3.643, 6.758, 23.811], [0.332, 2.622, 20.283], [0.164, 0.19, 19.722], [5.027, 4.611, 18.804], [1.9, 9.245, 22.052], [5.651, 6.501, 19.782], [7.233, 0.06, 19.996], [7.145, 4.319, 23.885], [9.057, 5.197, 14.821], [3.642, 4.316, 23.886], [0.148, 8.128, 22.332], [5.393, 5.466, 23.45], [8.894, 3.985, 22.069], [9.928, 4.829, 17.042], [3.651, 9.554, 23.87], [8.898, 0.204, 23.458], [9.353, 6.82, 16.296], [5.393, 3.986, 22.074], [0.147, 4.319, 23.879], [7.148, 8.125, 22.336], [0.253, 3.894, 18.755], [0.144, 6.758, 23.804], [5.391, 6.713, 21.858], [2.181, 10.215, 18.308], [6.391, 8.17, 16.548], [5.402, 9.243, 22.055], [1.897, 6.718, 21.854], [0.897, 6.858, 15.348], [3.711, 2.544, 19.915], [7.142, 1.5, 23.842], [0.149, 9.556, 23.87], [0.147, 1.499, 23.831], [8.879, 1.11, 19.626], [3.649, 8.126, 22.334], [7.142, 6.759, 23.813], [7.046, 3.737, 18.509], [4.191, 2.559, 17.024], [10.318, 5.528, 19.801], [3.872, 0.29, 15.805], [8.889, 6.715, 21.855], [7.152, 9.555, 23.875], [6.941, 2.634, 20.244], [0.102, 8.067, 20.284], [0.669, 0.54, 16.421], [1.897, 5.466, 23.443], [6.749, 10.12, 16.033], [7.142, 2.872, 22.367], [7.413, 5.455, 19.494], [3.722, 9.025, 18.708], [8.895, 5.466, 23.445], [2.459, 7.585, 17.837], [7.088, 7.835, 20.251], [5.4, 0.204, 23.459], [1.901, 1.462, 21.879], [1.848, 0.714, 14.901], [8.898, 9.243, 22.053], [1.901, 0.204, 23.456], [5.181, 10.203, 18.016], [2.034, 1.195, 19.756], [1.556, 6.794, 19.58], [7.974, 7.471, 17.708], [3.449, 3.806, 18.031], [9.238, 2.526, 15.612], [5.239, 7.527, 18.131], [1.85, 2.664, 18.131], [2.015, 9.099, 14.754], [7.697, 5.962, 13.449], [0.153, 0.592, 13.885], [0.229, 9.654, 17.948], [5.891, 1.633, 14.79], [9.25, 0.569, 15.668], [6.28, 1.857, 17.871], [9.855, 8.789, 15.548], [5.421, 0.908, 16.453], [8.928, 2.911, 18.575], [4.574, 7.978, 15.532], [7.987, 0.748, 13.562], [8.996, 0.157, 17.749], [2.861, 6.904, 16.005], [3.237, 5.003, 16.718], [3.092, 7.199, 13.334], [7.825, 7.766, 12.73], [3.984, 8.871, 13.73], [9.511, 1.422, 12.476]]}, "structure_after_r2SCAN": {"cell_angstrom": [10.5, 10.5, 29.0], "elements": "Si O Si Si Si O O Si O O Si O O O O O Si O Si O O O O Si O Si Si O O O O Si O O O Si Si Si O O O Si Si Si Si O Si O O O O O O Si O O Si O O O O O O O O O Si O O Si O O Hf Hf O O O O Hf O Hf O O O O O O O Hf O O O O Hf Hf O O O Hf Hf O O Hf Hf O O O Hf O O O O O O O Hf Hf O Hf O O O O O O O O Hf O Hf O Hf Hf O O Hf O Hf O Hf O Hf Hf O Mo O O O O Sc O Sc O Sc O O Mo O O O O Sc O O O Sc Sc", "tags": "00010100000110000111010101100011010000111011011010101100001101001110101121222121112211121121222212212221221122112221221111221112121121122122111111111111111111111111111", "positions_angstrom": [[4.517, 4.554, 6.105], [3.075, 4.313, 6.798], [4.161, 9.939, 6.122], [6.579, 8.492, 11.994], [8.043, 7.101, 6.188], [4.13, 0.561, 10.187], [4.951, 3.144, 5.448], [3.866, 0.668, 8.603], [1.1, 3.578, 8.465], [8.564, 9.489, 8.554], [5.426, 1.963, 6.465], [9.484, 0.108, 10.846], [8.368, 3.192, 12.496], [9.339, 2.092, 8.193], [1.422, 2.11, 6.358], [8.844, 5.83, 5.591], [1.598, 0.598, 6.938], [3.63, 10.011, 19.934], [3.885, 1.027, 11.723], [7.22, 9.298, 10.763], [9.036, 8.365, 6.25], [7.267, 3.824, 16.373], [6.899, 2.22, 7.031], [8.753, 3.67, 15.724], [2.257, 0.732, 8.417], [5.197, 6.121, 11.051], [8.757, 9.359, 10.16], [7.51, 6.721, 7.685], [4.508, 1.939, 7.819], [8.569, 0.456, 6.296], [1.158, 6.384, 11.175], [10.224, 7.015, 11.605], [5.689, 4.797, 7.212], [2.134, 2.345, 14.277], [2.621, 10.382, 5.903], [6.006, 6.187, 7.984], [9.541, 4.578, 6.307], [8.461, 1.982, 6.812], [5.189, 7.713, 11.592], [5.852, 6.079, 9.578], [9.53, 7.918, 10.474], [9.264, 9.726, 7.086], [1.984, 3.066, 12.862], [2.495, 5.963, 12.004], [1.624, 3.633, 6.912], [3.23, -0.075, 12.739], [0.5, 8.005, 14.425], [5.227, 0.574, 5.65], [5.964, 5.26, 12.151], [0.638, 4.596, 6.047], [0.383, 3.063, 12.438], [5.017, 7.252, 7.263], [-0.021, 7.912, 12.917], [6.305, 0.623, 13.325], [9.304, 4.631, 7.94], [4.519, 5.859, 5.114], [5.155, 7.275, 5.637], [0.322, 10.137, 7.131], [5.849, 9.513, 13.131], [5.415, 1.395, 12.23], [6.736, 7.377, 5.253], [7.306, 6.72, 15.102], [4.384, 8.617, 5.215], [4.37, 9.854, 7.762], [9.417, 5.605, 12.05], [9.712, 3.664, 10.336], [9.595, 3.969, 11.892], [8.979, 3.137, 5.79], [3.636, 5.741, 10.894], [10.008, 3.449, 8.825], [2.902, 2.325, 11.744], [2.317, 4.631, 12.906], [3.468, 2.429, 22.123], [8.733, 6.605, 19.366], [8.712, 1.018, 21.638], [3.471, 1.057, 23.598], [1.721, 3.547, 21.821], [3.42, 7.156, 19.937], [-0.03, 2.432, 22.119], [10.276, 7.015, 17.787], [5.399, 0.606, 19.603], [1.998, 4.515, 18.839], [5.217, 1.018, 21.637], [3.466, 6.316, 23.569], [0.141, 2.188, 20.037], [-0.011, -0.228, 19.48], [4.866, 4.177, 18.57], [1.724, 8.803, 21.809], [5.479, 6.061, 19.556], [7.054, -0.362, 19.742], [6.969, 3.877, 23.642], [8.93, 4.865, 14.62], [3.466, 3.874, 23.644], [-0.028, 7.687, 22.09], [5.217, 5.025, 23.207], [8.717, 3.544, 21.827], [9.776, 4.445, 16.828], [3.475, 9.113, 23.628], [8.722, -0.238, 23.215], [9.244, 6.455, 16.08], [5.217, 3.545, 21.832], [-0.029, 3.877, 23.636], [6.972, 7.683, 22.094], [0.083, 3.474, 18.522], [-0.032, 6.317, 23.561], [5.214, 6.272, 21.615], [2.006, 9.753, 18.082], [6.258, 7.786, 16.363], [5.226, 8.801, 21.812], [1.721, 6.276, 21.611], [0.765, 6.53, 15.1], [3.524, 2.131, 19.698], [6.966, 1.059, 23.599], [-0.027, 9.114, 23.628], [-0.029, 1.058, 23.589], [8.705, 0.712, 19.396], [3.473, 7.684, 22.091], [6.966, 6.317, 23.57], [6.901, 3.339, 18.272], [4.01, 2.097, 16.83], [10.162, 5.103, 19.559], [3.782, -0.089, 15.494], [8.713, 6.273, 21.612], [6.976, 9.114, 23.633], [6.797, 2.211, 20.003], [-0.06, 7.639, 20.045], [0.515, 0.226, 16.257], [1.72, 5.025, 23.2], [6.629, 9.728, 15.825], [6.966, 2.43, 22.125], [7.258, 5.047, 19.234], [3.558, 8.574, 18.456], [8.719, 5.024, 23.202], [2.339, 7.132, 17.562], [6.912, 7.395, 20.016], [5.224, -0.238, 23.216], [1.725, 1.02, 21.636], [1.73, 0.451, 14.767], [8.721, 8.802, 21.81], [1.724, -0.237, 23.214], [5.019, 9.772, 17.744], [1.859, 0.754, 19.518], [1.381, 6.375, 19.315], [7.861, 7.113, 17.497], [3.28, 3.381, 17.812], [9.131, 2.191, 15.332], [5.103, 7.104, 17.915], [1.681, 2.241, 17.901], [1.884, 8.832, 14.635], [7.506, 5.66, 13.292], [0.073, 0.313, 13.721], [0.053, 9.258, 17.701], [5.873, 1.354, 14.743], [9.121, 0.226, 15.477], [6.103, 1.465, 17.672], [9.748, 8.466, 15.404], [5.302, 0.496, 16.272], [8.763, 2.5, 18.32], [4.445, 7.611, 15.331], [7.886, 0.489, 13.412], [8.817, -0.216, 17.517], [2.754, 6.481, 15.719], [3.11, 4.574, 16.494], [2.903, 7.022, 13.138], [7.642, 7.502, 12.608], [3.851, 8.655, 13.602], [9.423, 1.254, 12.42]]}, "run_times": ["melt and quench of 2 cells with the learned potential PET-MAD, 64 runs (167 atoms): 2,486 to 5,265 s each on 4 vCPUs (AMD EPYC, Intel Xeon).", "r²SCAN relaxation, 127 runs (167 atoms): 100 to 968 s each on 16 vCPUs (AMD EPYC, Intel Xeon).", "HSE06 single point, 4 runs (167 atoms): 435 to 449 s each on 16 vCPUs (AMD EPYC)."]}